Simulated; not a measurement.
{"formula": "La2ZrS5", "space_group": "Pnma", "property": "the band gap in LAK, TASK, mTASK or HLE17, semilocal stand-ins for a hybrid", "method": {"name": "a meta-GGA made for gaps, starting from the crystal as relaxed in r²SCAN", "program": "VASP 6.6.1", "settings": {"functional": "TASK"}, "run_in": "TASK", "in_general": "Each meta-GGA is self-consistent on the ground state's structure and magnetic order, without spin–orbit coupling. Against measured gaps, our mean signed errors for s–p semiconductors and for insulators over 4.5 eV were: TASK +0.1 and −0.5 eV, mTASK +0.4 and +0.5, LAK −0.2 and −2.4, HLE17 −0.3 and −1.7, and r²SCAN −0.6 and −2.5. All were low for oxides with empty d shells, and TASK averaged −0.7 in oxides and fluorides. VASP gives the levels, and our own scripts find the band edges. Any check in GPAW calls Libxc through a wrapper of our own for LAK and HLE17, and makes some of its PAW files afresh."}, "values": {"band_gap_in_TASK_in_eV": 2.01, "excess_of_the_least_direct_gap_over_the_band_gap_in_TASK_in_eV": 0}, "structure": {"cell": {"a": 11.599, "b": 8.224, "c": 7.445}, "sites": [["La", "8d", 0.1724, 0.0013, 0.0529], ["Zr", "4c", 0.0093, 0.25, 0.5729], ["S", "4c", 0.0046, 0.25, 0.9417], ["S", "4c", 0.19, 0.25, 0.3576], ["S", "4c", 0.2932, 0.25, 0.8368], ["S", "8d", 0.0762, 0.5339, 0.6739]], "relaxed_in": "r²SCAN", "starting_structure": "a measured one from the Crystallography Open Database"}, "notes_on_the_results": {"notes": ["Band gap in TASK, by VASP, on the structure that r²SCAN gave: 2.01 eV, direct, at Γ.", "Band gap in r²SCAN itself, by our DFT code in the ground state: 1.42 eV, direct, at Γ."]}, "run_times": {"this_calculation": ["VASP, TASK ground state and band-edge search (32 atoms, 18 k-points): 68 min on 16 vCPUs (Intel Xeon)."]}}